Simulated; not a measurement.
{"formula": "Ni2RhPt6", "space_group": "C2/m", "property": "electric field gradients and quadrupole couplings", "method": {"name": "r²SCAN", "program": "our DFT code", "known_error": "These runs use our DFT code's usual PAW data, as the ground state did."}, "notes": ["The gradients are for atoms at rest. Vzz is the tensor's principal value of largest size. A coupling is the size of eQVzz/h, for the isotope's tabulated quadrupole moment Q (Stone, IAEA, INDC(NDS)-0833, 2021). A site's number counts its element's sites in the structure's order.", "Spin–orbit coupling is left out, which can move the gradients at and beside Pt. In our tests it moved some heavy elements' by next to nothing, and Bi's in Bi₂Se₃ by over half.", "The gradients are those of the magnetic state, whose order, uneven filling of the orbitals or slight distortion can give a site a gradient or an asymmetry that the structure's symmetry forbids. Where it makes a site's atoms differ, the largest is given. An NQR line leaves out the hyperfine field of that order, which would split it.", "The remaining notes are on the crystal's structure and ground state.", "r²SCAN can give a metal moments that are too large, or that the real one lacks, and can choose the wrong order."], "caution": "Some of these results are doubtful; see the notes after them.", "structure": {"cell": {"a": 14.108, "b": 2.736, "c": 8.198, "beta": 124.97}, "sites": [["Ni", "4i", 0.336, 0, 0.6688], ["Rh", "2a", 0, 0, 0], ["Pt", "4i", 0.005, 0, 0.333], ["Pt", "4i", 0.3247, 0, 0.3418], ["Pt", "4i", 0.3357, 0, 0.9965]], "relaxed_in": "r²SCAN", "starting_structure": "a calculated one from the Alexandria database"}, "values": {"sites": {"Ni": {"Vzz_1e21_V_per_m2": -1.82, "asymmetry": 0.56, "isotope": "61Ni", "quadrupole_coupling_size_MHz": 7.15, "highest_NQR_line_MHz": 3.75}, "Rh": {"Vzz_1e21_V_per_m2": -4.97, "asymmetry": 0.01}, "Pt1": {"Vzz_1e21_V_per_m2": 4.22, "asymmetry": 0.29, "Vzz_axis": "at 34° to its shortest bond (to Ni)"}, "Pt2": {"Vzz_1e21_V_per_m2": 6.85, "asymmetry": 0.09, "Vzz_axis": "at 44° to its shortest bond (to Ni)"}, "Pt3": {"Vzz_1e21_V_per_m2": 3.08, "asymmetry": 0.85, "Vzz_axis": "at 39° to its shortest bond (to Rh)"}}}, "ground_state": {"method": "r²SCAN", "program": "our DFT code", "energy_above_hull_meV_per_atom": 11, "magnetic_order": "antiferromagnetic"}, "notes_on_the_results": {"notes": ["At Pt1, a coarser mesh of k-points changes the gradient by 12%.", "At Pt2, a coarser mesh of k-points changes the gradient by 5%.", "At Pt3, a coarser mesh of k-points changes the gradient by 13%.", "By Löwdin's projections in our DFT code, Pt1's d orbitals hold 8.98 electrons, and dxy + dx²−y² − (dxz + dyz)/2 − dz² is −0.08, with z along the axis of Vzz; Pt2's d orbitals hold 8.99 electrons, and dxy + dx²−y² − (dxz + dyz)/2 − dz² is −0.09, with z along the axis of Vzz; Pt3's d orbitals hold 8.93 electrons, and dxy + dx²−y² − (dxz + dyz)/2 − dz² is −0.04, with z along the axis of Vzz. These counts move charge from anions to cations, so they compare only between sites with like neighbours, and to about 0.03 electron. A positive imbalance makes Vzz more positive, but uneven p orbitals, which aren't counted, often outweigh it.", "The gradient at Pt1, Pt2 and Pt3 is what is left of large parts that cancel.", "The gradient at Ni is less sure than the known error says. In our repeats of gradients over 0.3 × 10²¹ V/m² that passed our other checks, our DFT code's and VASP's sizes differed by over a quarter at 17 of 48 sites of Ni, against 4% of the sites of most other elements.", "At Ni and Rh, a coarser mesh of k-points may change the gradient by up to a quarter, or by 0.04 × 10²¹ V/m² where it is small.", "We haven't compared a gradient at Pt1, Pt2 and Pt3 with measurement, so the known error doesn't cover it.", "Where the asymmetry is near 1, Vzz's sign and axis say little."]}, "run_times": {"this_property": ["Our DFT code, r²SCAN single point with electric field gradients (18 atoms, 768 k-points, spin-polarised): 5.1 min on 16 vCPUs (Intel Xeon).", "Our DFT code, r²SCAN single point with electric field gradients on a coarser k-mesh as a check (18 atoms, 324 k-points, spin-polarised): 2.6 min on 16 vCPUs (Intel Xeon).", "Our DFT code, r²SCAN single point (18 atoms, 324 k-points, spin-polarised): 87 s on 16 vCPUs (AMD EPYC).", "Together these used 2.4 vCPU-hours."]}}